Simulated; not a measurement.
{"formula": "PbInAlCl6", "space_group": "P312", "property": "band gap", "method": {"name": "HSE06, without phonons or spin–orbit coupling, but for the values that name the coupling", "program": "dft", "known_error": "In our tests on ten halides of Tl or Pb, HSE06 without spin–orbit coupling missed the measured gap by 0.3 eV on average, either way."}, "notes": ["HSE06's band edges were sought on its k-mesh, at points where the ground state's bands lie at or near their edges, and where its own levels pointed to a narrower gap. So a place that symmetry doesn't fix is usually taken from those bands, and is only rough.", "The change that spin–orbit coupling makes to the gap is from HSE06 made self-consistent with it.", "In our tests on five halides of Tl or Pb, HSE06's gap with the coupling was 0.4 to 1.0 eV narrower than the measured one.", "Coordinates of k are in the reciprocal axes of the conventional cell."], "structure": {"cell": {"a": 6.95, "c": 6.317}, "sites": [["Pb", "1a", 0, 0, 0], ["In", "1d", "1/3", "2/3", 0.5], ["Al", "1e", "2/3", "1/3", 0], ["Cl", "6l", 0.3914, 0.0645, 0.7816]], "relaxed_in": "r²SCAN+rVV10", "starting_structure": "a calculated one from the Alexandria database"}, "values": {"band_gap_eV": 3.98, "gap_type": "indirect", "valence_top_at": "near k = (0.33, 0.33, 0.17)", "conduction_bottom_at": "Γ", "least_direct_gap_eV": 4.15, "least_direct_gap_at": "near k = (0.33, 0.33, 0.14)", "band_gap_with_spin_orbit_eV": 3.42, "least_direct_gap_with_spin_orbit_eV": 3.57}, "ground_state": {"method": "r²SCAN+rVV10", "program": "dft", "energy_above_hull_meV_per_atom": 95, "band_gap_eV": 3.43, "band_gap_with_spin_orbit_eV": 2.88, "magnetic_order": "none"}, "run_times": {"this_property": ["HSE06 single point with band energies, 2 runs (9 atoms, 3×3×3 k-mesh): 23 s (bands at 7 k-points) and 31 s (bands at 3 k-points) on 16 vCPUs (Intel Xeon).", "HSE06+SOC single point with band energies (9 atoms, 3×3×3 k-mesh, bands at 3 k-points): 67 s on 16 vCPUs (AMD EPYC).", "Together these used 32 vCPU-minutes."]}}